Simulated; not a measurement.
{"formula": "La2PtCu", "space_group": "P2_1/m", "property": "optical response and colour of a metal", "method": {"name": "r²SCAN", "program": "dft", "known_error": "In our tests on 21 metals, its reflectance near 633 nm missed the measured one by 4 percentage points in the median, but by 19 to 28 in copper, TiN and AuAl₂, and in an earlier test by 38 in VN."}, "notes": ["The spectrum is that of independent particles, without local fields or spin–orbit coupling. The free electrons' damping isn't calculated, but taken as 0.1 eV. The transitions between bands are smeared by 0.1 eV, and their lifetimes, which would smooth peaks and dips, are left out.", "A reflectance is a flat surface's at normal incidence, and the colour is that of its mirror reflection in daylight. They and ε are means over polarisations. The film is free-standing and has that mean ε, and the sunlight is AM1.5G. The sphere is far smaller than the wavelength, and a value for a range is a mean over photon energy.", "r²SCAN puts the filled d bands of Cu too high, so any transitions from them begin too low, in a true metal by some tenths of an eV. r²SCAN misplaces the f levels of La, so the transitions from or to them are unreliable.", "The lowest plasmon is taken as the first energy at which ε₁ rises through zero with an ε₂ under 2, or under 5 if that zero is sharp. The strongest peak of energy loss can lie far higher. Over 8 eV ε₁ often grazes zero, so the plasmon can be many eV wide, and another zero could have counted. Its energy hasn't been tested against measurement."], "caution": "The crystal's structure or ground state is in some doubt; see the notes after the results.", "values": {"unscreened_plasma_energy_of_free_electrons_eV": 4.06, "least_unscreened_plasma_energy_over_polarisations_eV": 3.76, "polarisation_of_plasmon_and_onset": "in the direction in which the crystal conducts best", "lowest_plasmon_eV": 11.8, "interband_onset_eV": null, "reflectance_percent": {"450 nm": 39, "550 nm": 47, "633 nm": 53, "650 nm": 54}, "permittivity_at_633_nm": {"ε1": -3.9, "ε2": 12}, "interband_ε2": {"0.5 eV": 59, "0.75 eV": 35, "1 eV": 29, "1.25 eV": 23, "1.5 eV": 17, "2 eV": 11, "3 eV": 10, "5 eV": 7.2}, "plasmonic_quality_−ε1/ε2_at_633_nm": 0.34, "colour_CIELAB": {"L*": 74, "a*": 2, "b*": 9, "C*": 9}, "sunlight_absorbed_by_an_opaque_piece_percent": 41, "daylight_through_a_10_nm_film_percent": 39, "width_of_hyperbolic_range_eV": 0.0, "absorption_of_a_small_sphere_in_water_um2_per_um3": {"400 to 700 nm": 23, "700 to 1350 nm": 6.6}, "mean_interband_ε2_from_800_to_2500_nm": 30}, "structure": {"cell": {"a": 5.942, "b": 4.548, "c": 7.94, "beta": 109.74}, "sites": [["La", "2e", 0.2278, 0.25, 0.4355], ["La", "2e", 0.2319, 0.25, 0.9298], ["Pt", "2e", 0.6599, 0.25, 0.2889], ["Cu", "2e", 0.6519, 0.25, 0.7882]], "relaxed_in": "r²SCAN", "starting_structure": "a calculated one from the Alexandria database"}, "ground_state": {"method": "r²SCAN", "program": "dft", "energy_above_hull_meV_per_atom": 10, "magnetic_order": "none"}, "notes_on_the_results": {"notes": ["The free electrons' plasma energy is 4.06 eV (4.5 along b, 3.9 at 37° from c and 3.8 at 17° from a). The plasmon is given for light polarised in the direction in which the crystal conducts best. That polarisation's ε₁ first rises through zero at 2.16 eV, but with an ε₂ of 9.8 that is too damped to count as a plasmon. The lowest zero that is sharp, or has little loss, is the plasmon at 11.80 eV.", "For light polarised in the direction in which the crystal conducts best, the ε₂ of the transitions between bands is already over 1 at 0.3 eV, the lowest energy that is looked at, so no onset is given. A clear window, in which it stays under 1 just above the plasmon, is looked for only where the plasmon lies under 5 eV.", "At 633 nm, by axis, ε is −6.5 + 12i at 8° from c, −3.0 + 14i nearly perpendicular to the bc plane and −2.3 + 8.8i along b. Depending on the polarisation, the reflectance runs from 47 to 59%, a contrast of 12 points.", "The absorption of a small sphere of it in water has no strong, clear peak between 0.5 and 5 eV, but rises to 68 μm² per μm³ by 5 eV. The sphere's plasmon needs ε₁ near −3.5 and a small ε₂.", "From 3.69 eV to 4.44 eV, ε₁ is negative for one polarisation and positive for another, and that is the widest of several such stretches. But to count as hyperbolic it has to be larger in size than ε₂ in both, and no such range is 0.05 eV wide. Within that stretch it comes nearest at 4.28 eV, where ε is −1.4 + 9.4i perpendicular to the bc plane and 1.6 + 9.9i along c.", "The remaining notes are on the crystal's structure and ground state.", "Learned potentials relaxed some other structures of this formula and put them higher, and DFT didn't calculate them, so one may still be lower."]}, "run_times": {"this_property": ["r²SCAN single point with independent-particle optics (8 atoms, 300 k-points, 150-point k-mesh for the optics, 176 bands, k·p interpolation between the k-points): 2.4 min on 4 vCPUs (AMD EPYC)."]}}